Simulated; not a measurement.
{"material": "R-3m PtCoO₂(01-12) on P6/mmm VB₂(10-11)", "family": "joints between two conductors", "design": {"substrate": "VB2", "film": "PtCoO2", "fit": 1}, "method": "One abrupt interface between two stoichiometric slabs in vacuum, at 0 K, with the film strained to the substrate. Indices are on the axes of each space group's standard setting. Each crystal was relaxed beforehand in r²SCAN+rVV10 in VASP. The learned potential PET-MAD ranked its faces and endings, and with D3 chose the arrangement, and but for magnetic metals and some other magnets set the film's thinning and inner displacements and each slab's far face, which DFT holds as they are. r²SCAN+rVV10 in our DFT code (PAW, 480 eV, dipole correction) relaxed up to 6 Å on each side of the interface, and the same atoms of each slab alone, for up to three pairs of endings. The values are those of the pair with the highest work of separation less the cost of its two cuts, which is the potential's less what the bare slabs gain in DFT.", "check_against_measurements": {"summary": "The works were compared with published values for 30 pairs. The 6 pairs of solid elements, whose values rest on estimated surface energies, were 0.27 J/m² off (root mean square), but the 24 of a metal on a carbide, nitride or boride, mostly measured as liquid drops and then raised by 28% (the median by which the solid metals' calculated surface energies exceed their liquids' measured surface tensions), were 1.3 J/m² too high on average, and their differences hardly beat predicting none (1.15 against 1.26 J/m²). The work functions of 41 faces, nearly all of elements, were 0.31 eV off, and 0.11 eV too low on average. Works between other compounds, and the distance, are unchecked. About a fifth of the library was added after this comparison: most of its magnets, ordered alloys and semimetals, every crystal of over 24 atoms, and those with Pr, Nd or a noble gas.", "properties": {"work of separation": {"bar": "missed, with an error in a change of 1.18 J/m², against a bar of 0.45 and 1.44 for predicting no change", "least_change_taken_as_resolved": "1.45 J/m²"}, "contact potential": {"bar": "missed, with an error in a change of 0.41 eV, against a bar of 0.30 and 0.82 for predicting no change", "least_change_taken_as_resolved": "0.45 eV"}}}, "warnings": ["Nothing tests how far the two crystals would react in time, or whether this interface could be grown. Other faces, endings or oxygen contents can give very different values."], "substrate": {"formula": "VB2", "space_group": "P6/mmm", "lattice_lengths_A": [2.986, 2.986, 3.008], "face": "(10-11)", "cells_in_the_ending": 1, "outer_planes_before_relaxing": "B, V at 0.3 Å, B at 0.7 Å, B at 2.0 Å", "on_the_relaxed_bare_face": "each element's outermost atom lies at a depth of 0.0 Å for B and 0.4 Å for V", "bare_work_function_eV": 4.73}, "film": {"formula": "PtCoO2", "space_group": "R-3m", "lattice_lengths_A": [2.815, 2.815, 17.819], "face": "(01-12)", "cells_in_the_ending": 1, "outer_planes_before_relaxing": "O, PtCo at 0.5 Å, O at 1.1 Å, O at 2.4 Å", "on_the_relaxed_bare_face": "each element's outermost atom lies at a depth of 0.0 Å for O, 0.5 Å for Co and 0.5 Å for Pt", "note": "The lattice lengths are the unstrained crystal's, and the bare levels the strained film's.", "bare_work_function_eV": 4.95}, "fit": "4 cells of PtCoO₂(01-12) on 6 of VB₂(10-11), with [4-3-11] along [1-543], in 71.1 Å² and 188 atoms; the film is strained by +3.2% and −0.8% in the plane and −0.9% along its normal", "values": {"work_of_separation_J_per_m2": 2.29, "shortest_distance_across_A": 1.49, "contact_potential_eV": 0.22}, "standard_errors": {}, "definitions": {"work_of_separation_J_per_m2": "The energy to part the interface into two relaxed slabs, with the film still strained.", "shortest_distance_across_A": "The shortest distance between an atom of the substrate and one of the film.", "contact_potential_eV": "The film's work function less the substrate's, on the bare faces that join."}, "search": ["the learned potential PET-MAD, with D3's dispersion, relaxed 32 placings, and has a work of separation of 2.66 J/m² for this one", "VB₂ ends, before relaxing and in one cell of its face, in B, V at 0.3 Å, B at 0.7 Å, B at 2.0 Å", "PtCoO₂ ends, before relaxing and in one cell of its face, in O, PtCo at 0.5 Å, O at 1.1 Å, O at 2.4 Å"], "other_endings": [], "bonding": "shortest distance across 1.49 Å (O–B, the film's atom first); contacts within 1.17 times their covalent radii and 0.7 Å of both atoms' shortest: O–B 2.8 per nm² at 1.49–1.51 Å, O–V 2.8 per nm² at 1.98–2.07 Å, Pt–B 2.8 per nm² at 2.17–2.24 Å, Co–B 2.8 per nm² at 2.20–2.45 Å, Pt–V 2.8 per nm² at 2.62–2.71 Å, Co–V 4.2 per nm² at 2.68–3.05 Å", "structure": {"cell_A": [[-7.464, 3.967, 0.0], [-2.986, -7.933, 0.0], [0.0, 0.0, 35.84]], "symbols": "B V B B V B B V B B V B B V B B V B B V B B V B B V B B V B B V B B V B B V B B V B B V B B V B B V B B V B B V B B V B B V B B V B B V B B V B B V B B V B B V B B V B B V B B V B B V B B V B B V B B V B B V B B V B O Co Pt O O Co Pt O O Co Pt O O Co Pt O O Co Pt O O Co Pt O O Co Pt O O Co Pt O O Co Pt O O Co Pt O O Co Pt O O Co Pt O O Co Pt O O Co Pt O O Co Pt O O Co Pt O O Co Pt O O Co Pt O O Co Pt O O Co Pt O", "substrate_atoms": 108, "positions_from_the_learned_potential_A": [[-7.46, -2.75, 6.85], [-7.46, -0.4, 7.27], [-5.97, -2.12, 7.28], [-5.97, -1.06, 8.77], [-7.46, -2.76, 9.15], [-7.46, -0.5, 9.44], [-5.97, -3.34, 10.75], [-5.97, -1.09, 11.07], [-7.46, -2.79, 11.4], [-7.46, -1.67, 12.7], [-5.97, -3.37, 13.02], [-5.97, -1.11, 13.35], [-7.46, -3.96, 14.66], [-7.47, -1.68, 14.97], [-5.99, -3.37, 15.34], [-5.98, -2.32, 16.83], [-7.51, -4.03, 16.86], [-7.56, -1.76, 17.4], [-4.48, -2.75, 6.85], [-4.48, -0.4, 7.27], [-2.99, -2.12, 7.28], [-2.99, -1.06, 8.77], [-4.48, -2.76, 9.15], [-4.48, -0.5, 9.44], [-2.99, -3.34, 10.75], [-2.99, -1.09, 11.07], [-4.48, -2.79, 11.4], [-4.48, -1.67, 12.7], [-2.98, -3.37, 13.01], [-2.99, -1.12, 13.34], [-4.49, -3.94, 14.64], [-4.46, -1.69, 14.96], [-2.98, -3.4, 15.29], [-2.94, -2.31, 16.69], [-4.47, -4.01, 16.79], [-4.42, -1.77, 17.23], [-5.97, 1.21, 6.85], [-8.96, -4.37, 7.27], [-4.48, 1.85, 7.28], [-7.46, -5.03, 8.77], [-5.97, 1.21, 9.15], [-8.96, -4.46, 9.44], [-4.48, 0.62, 10.75], [-7.46, -5.06, 11.07], [-5.97, 1.17, 11.4], [-5.97, 2.3, 12.7], [-4.48, 0.59, 13.01], [-7.47, -5.07, 13.34], [-5.97, -0.0, 14.66], [-5.97, 2.26, 14.96], [-4.47, 0.56, 15.31], [-4.47, 1.68, 16.65], [-5.92, -0.03, 16.91], [-5.95, 2.22, 17.31], [-1.49, -2.75, 6.85], [-1.49, -0.4, 7.27], [-7.46, 1.85, 7.28], [-7.46, 2.91, 8.77], [-1.49, -2.76, 9.15], [-1.49, -0.5, 9.44], [-7.46, 0.62, 10.75], [-7.46, 2.88, 11.07], [-1.49, -2.79, 11.4], [-1.49, -1.67, 12.7], [-7.46, 0.6, 13.01], [-7.46, 2.85, 13.34], [-8.95, 0.01, 14.63], [-1.48, -1.69, 14.94], [-7.45, 0.56, 15.32], [-7.45, 1.68, 16.68], [-1.52, -3.97, 16.81], [-1.44, -1.7, 17.26], [-2.98, 1.21, 6.85], [-5.97, -4.37, 7.27], [-4.48, -6.08, 7.28], [-4.48, -5.03, 8.77], [-2.98, 1.21, 9.15], [-5.97, -4.46, 9.44], [-1.49, 0.62, 10.75], [-4.48, -5.06, 11.07], [-2.99, 1.17, 11.4], [-5.97, -5.64, 12.7], [-1.5, 0.59, 13.0], [-4.48, -5.07, 13.34], [-2.99, 0.01, 14.63], [-5.98, -5.65, 14.94], [-1.5, 0.56, 15.28], [-4.51, -6.23, 16.56], [-2.96, -0.05, 16.88], [-5.96, -5.63, 17.22], [-2.98, -6.72, 6.85], [-2.99, -4.37, 7.27], [-8.96, -2.12, 7.28], [-8.96, -1.06, 8.77], [-2.98, -6.73, 9.15], [-2.99, -4.46, 9.44], [-8.96, -3.34, 10.75], [-8.96, -1.09, 11.07], [-2.99, -6.76, 11.4], [-2.99, -5.64, 12.7], [-8.95, -3.38, 13.01], [-8.95, -1.11, 13.34], [-2.98, -7.93, 14.64], [-2.99, -5.66, 14.93], [-8.96, -3.4, 15.29], [-8.99, -2.26, 16.59], [-7.45, 3.93, 16.82], [-3.05, -5.77, 17.38], [-3.13, 1.36, 28.99], [-4.84, 1.91, 28.52], [-2.46, -0.44, 28.48], [-6.98, -4.31, 28.13], [-4.72, 1.59, 26.72], [-6.82, -4.73, 26.26], [-4.02, -0.27, 26.2], [-8.55, -4.11, 25.75], [-6.65, -5.18, 24.42], [-8.38, -4.56, 23.93], [-2.96, 0.89, 23.92], [-7.5, -2.95, 23.43], [-8.22, -4.99, 22.09], [-7.33, -3.38, 21.61], [-4.53, 1.09, 21.63], [-3.84, -0.76, 21.12], [-7.14, -3.82, 19.76], [-3.77, -1.18, 19.19], [-6.44, -5.67, 19.31], [-2.84, 0.37, 18.79], [-3.51, -5.58, 28.99], [-5.21, -5.03, 28.52], [-2.83, -7.38, 28.48], [-4.36, -3.32, 28.13], [-5.09, -5.35, 26.72], [-4.21, -3.74, 26.26], [-1.41, 0.72, 26.2], [-5.94, -3.12, 25.75], [-4.04, -4.19, 24.42], [-5.77, -3.57, 23.93], [-3.34, -6.05, 23.92], [-4.88, -1.96, 23.44], [-5.6, -4.0, 22.1], [-4.71, -2.39, 21.61], [-4.9, -5.86, 21.61], [-1.23, 0.23, 21.07], [-4.55, -2.81, 19.78], [-1.11, -0.3, 19.15], [-3.83, -4.63, 19.28], [-3.09, -6.61, 18.66], [-8.36, -0.63, 28.99], [-2.6, -4.04, 28.52], [-7.69, -2.42, 28.48], [-1.75, -2.33, 28.13], [-2.48, -4.36, 26.72], [-1.6, -2.75, 26.26], [-9.24, -2.26, 26.2], [-3.32, -2.13, 25.75], [-1.42, -3.19, 24.42], [-3.15, -2.58, 23.93], [-8.19, -1.09, 23.92], [-2.27, -0.96, 23.42], [-2.99, -3.01, 22.1], [-2.12, -1.38, 21.58], [-2.29, -4.88, 21.63], [-9.07, -2.76, 21.1], [-2.01, -1.84, 19.74], [-8.86, -3.26, 19.22], [-8.71, 0.29, 19.36], [-7.95, -1.59, 18.83], [-5.75, 0.37, 28.99], [-7.45, 0.92, 28.52], [-5.07, -1.43, 28.48], [-6.6, 2.63, 28.13], [-7.33, 0.6, 26.72], [-6.45, 2.21, 26.26], [-6.63, -1.26, 26.2], [-0.71, -1.14, 25.75], [-6.28, 1.76, 24.42], [-8.01, 2.38, 23.93], [-5.58, -0.1, 23.92], [-10.11, -3.94, 23.42], [-7.85, 1.96, 22.09], [-6.98, 3.58, 21.58], [-7.13, 0.1, 21.64], [-6.44, -1.77, 21.14], [-6.83, 3.13, 19.75], [-6.26, -2.21, 19.3], [-6.12, 1.3, 19.32], [-5.5, -0.53, 18.84]], "relaxed_positions_A": [[-7.46, -2.75, 6.85], [-7.46, -0.4, 7.27], [-5.97, -2.12, 7.28], [-5.97, -1.06, 8.77], [-7.46, -2.76, 9.15], [-7.46, -0.5, 9.44], [-5.97, -3.34, 10.75], [-5.97, -1.09, 11.07], [-7.46, -2.79, 11.4], [-7.46, -1.67, 12.7], [-5.97, -3.36, 13.02], [-5.97, -1.11, 13.36], [-7.46, -3.95, 14.67], [-7.47, -1.69, 14.99], [-5.98, -3.37, 15.39], [-5.99, -2.33, 16.9], [-7.51, -4.04, 16.87], [-7.58, -1.73, 17.47], [-4.48, -2.75, 6.85], [-4.48, -0.4, 7.27], [-2.99, -2.12, 7.28], [-2.99, -1.06, 8.77], [-4.48, -2.76, 9.15], [-4.48, -0.5, 9.44], [-2.99, -3.34, 10.75], [-2.99, -1.09, 11.07], [-4.48, -2.79, 11.4], [-4.48, -1.67, 12.7], [-2.99, -3.36, 13.01], [-2.99, -1.11, 13.35], [-4.49, -3.94, 14.67], [-4.45, -1.69, 14.99], [-2.98, -3.4, 15.33], [-2.93, -2.33, 16.77], [-4.46, -4.03, 16.84], [-4.43, -1.79, 17.26], [-5.97, 1.21, 6.85], [-8.96, -4.37, 7.27], [-4.48, 1.85, 7.28], [-7.46, -5.03, 8.77], [-5.97, 1.21, 9.15], [-8.96, -4.46, 9.44], [-4.48, 0.62, 10.75], [-7.46, -5.06, 11.07], [-5.97, 1.17, 11.4], [-5.97, 2.3, 12.7], [-4.48, 0.59, 13.02], [-7.46, -5.07, 13.36], [-5.97, -0.0, 14.68], [-5.97, 2.26, 14.99], [-4.47, 0.55, 15.35], [-4.47, 1.67, 16.69], [-5.92, -0.07, 16.92], [-5.95, 2.23, 17.35], [-1.49, -2.75, 6.85], [-1.49, -0.4, 7.27], [-7.46, 1.85, 7.28], [-7.46, 2.91, 8.77], [-1.49, -2.76, 9.15], [-1.49, -0.5, 9.44], [-7.46, 0.62, 10.75], [-7.46, 2.88, 11.07], [-1.49, -2.79, 11.4], [-1.49, -1.67, 12.7], [-7.46, 0.59, 13.02], [-7.46, 2.85, 13.35], [-8.95, 0.02, 14.65], [-1.48, -1.68, 14.97], [-7.45, 0.55, 15.36], [-7.44, 1.64, 16.76], [-1.52, -3.98, 16.83], [-1.44, -1.7, 17.29], [-2.98, 1.21, 6.85], [-5.97, -4.37, 7.27], [-4.48, -6.08, 7.28], [-4.48, -5.03, 8.77], [-2.98, 1.21, 9.15], [-5.97, -4.46, 9.44], [-1.49, 0.62, 10.75], [-4.48, -5.06, 11.07], [-2.99, 1.17, 11.4], [-5.97, -5.64, 12.7], [-1.5, 0.6, 13.01], [-4.48, -5.07, 13.35], [-2.99, 0.01, 14.66], [-5.97, -5.65, 14.96], [-1.49, 0.57, 15.3], [-4.49, -6.24, 16.61], [-2.95, -0.06, 16.92], [-5.97, -5.63, 17.25], [-2.98, -6.72, 6.85], [-2.99, -4.37, 7.27], [-8.96, -2.12, 7.28], [-8.96, -1.06, 8.77], [-2.98, -6.73, 9.15], [-2.99, -4.46, 9.44], [-8.96, -3.34, 10.75], [-8.96, -1.09, 11.07], [-2.99, -6.76, 11.4], [-2.99, -5.64, 12.7], [-8.95, -3.37, 13.02], [-8.95, -1.11, 13.35], [-2.98, -7.92, 14.64], [-2.99, -5.65, 14.93], [-8.96, -3.39, 15.31], [-9.0, -2.29, 16.66], [-7.45, 3.88, 16.8], [-3.04, -5.82, 17.44], [-3.17, 1.41, 29.05], [-4.87, 1.97, 28.58], [-2.49, -0.38, 28.54], [-7.01, -4.26, 28.19], [-4.75, 1.65, 26.78], [-6.85, -4.67, 26.31], [-4.05, -0.22, 26.26], [-8.58, -4.06, 25.81], [-6.68, -5.12, 24.48], [-8.41, -4.51, 23.98], [-3.0, 0.95, 23.98], [-7.53, -2.89, 23.49], [-8.25, -4.95, 22.15], [-7.36, -3.34, 21.67], [-4.56, 1.13, 21.69], [-3.87, -0.72, 21.18], [-7.17, -3.79, 19.83], [-3.79, -1.14, 19.26], [-6.45, -5.63, 19.37], [-2.87, 0.4, 18.84], [-3.54, -5.53, 29.05], [-5.24, -4.98, 28.58], [-2.86, -7.32, 28.54], [-4.39, -3.26, 28.19], [-5.12, -5.29, 26.78], [-4.24, -3.68, 26.31], [-1.44, 0.78, 26.26], [-5.97, -3.07, 25.81], [-4.07, -4.13, 24.48], [-5.8, -3.51, 23.98], [-3.37, -5.99, 23.98], [-4.91, -1.89, 23.5], [-5.63, -3.96, 22.16], [-4.74, -2.34, 21.68], [-4.93, -5.82, 21.69], [-1.26, 0.27, 21.14], [-4.58, -2.78, 19.86], [-1.14, -0.23, 19.21], [-3.86, -4.61, 19.42], [-3.14, -6.44, 18.81], [-8.39, -0.57, 29.05], [-2.63, -3.98, 28.58], [-7.72, -2.36, 28.54], [-1.78, -2.27, 28.19], [-2.51, -4.3, 26.78], [-1.63, -2.69, 26.31], [-9.28, -2.2, 26.26], [-3.35, -2.07, 25.81], [-1.46, -3.14, 24.48], [-3.18, -2.52, 23.98], [-8.22, -1.03, 23.98], [-2.3, -0.9, 23.48], [-3.01, -2.97, 22.16], [-2.14, -1.34, 21.64], [-2.31, -4.84, 21.71], [-9.09, -2.71, 21.18], [-2.03, -1.8, 19.8], [-8.89, -3.19, 19.28], [-8.73, 0.32, 19.42], [-7.97, -1.55, 18.9], [-5.78, 0.42, 29.05], [-7.48, 0.97, 28.58], [-5.1, -1.37, 28.54], [-6.63, 2.69, 28.19], [-7.36, 0.66, 26.78], [-6.48, 2.27, 26.31], [-6.66, -1.21, 26.26], [-0.74, -1.08, 25.81], [-6.31, 1.82, 24.48], [-8.04, 2.44, 23.98], [-5.61, -0.04, 23.98], [-10.14, -3.88, 23.48], [-7.87, 1.99, 22.15], [-7.0, 3.62, 21.64], [-7.16, 0.14, 21.7], [-6.47, -1.72, 21.2], [-6.86, 3.19, 19.8], [-6.29, -2.17, 19.37], [-6.13, 1.34, 19.4], [-5.52, -0.48, 18.91]], "largest_force_eV_per_A": 0.066}, "run_times": ["structure search with the learned potential PET-MAD and D3 (188 atoms): 361 s on 16 vCPUs (AMD EPYC).", "r²SCAN+rVV10 relaxation of a slab in our DFT code, 3 runs (80 to 188 atoms): 93 to 284 s each on 16 vCPUs (Intel Xeon).", "r²SCAN+rVV10 single point of a slab in our DFT code, 3 runs (80 to 188 atoms): 47 to 327 s each on 16 vCPUs (Intel Xeon)."]}